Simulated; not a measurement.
{"formula": "V8N", "space_group": "P4_2/mnm", "property": "surface energy and work function", "of": {"face": "(2 1 0)", "terminations": ["V (out of 3 V), with V at 0.50 Å, N at 0.61 Å and 3 V at 1.16 Å beneath it as cut", "V, with 2 V (out of 3 V) at 0.64 Å and 2 V at 1.46 Å beneath it as cut"]}, "method": {"name": "r²SCAN on a slab", "program": "dft", "known_error": "In our r²SCAN tests, work functions were 0.2 eV too low on average and up to 0.7 (37 faces of 16 crystals), and five elements' mean surface energies within 21% of measurement; compounds' are untested."}, "notes": ["The surface stress is rough: in our test on one face of a metal, it went from 0.8 to 1.9 N/m with the mesh and the thickness.", "The cut isn't flat, but goes round some atoms.", "The cut breaks 66.2 V–V (2.49 to 3.17 Å) and 7.0 V–N (1.93 to 2.02 Å) bonds per nm², for the two new faces together.", "The slab's two sides differ, so its energy and stress are their means, and any pair of numbers is in the order of the terminations.", "The slab is bare and stoichiometric. A learned potential (PET-OMat) chose its cut and starting positions, from which r²SCAN relaxed it, with its middle held. A reconstruction may have been missed, and no other thickness was tried."], "structure": {"cell": {"a": 8.678, "c": 2.959}, "sites": [["V", "4f", 0.1569, 0.1569, 0], ["V", "4f", 0.3877, 0.3877, 0], ["V", "8i", 0.1149, 0.6268, 0], ["N", "2a", 0, 0, 0]], "relaxed_in": "r²SCAN", "starting_structure": "a calculated one from the Materials Project", "slab": {"atoms": 54, "thickness_A": 11.6, "surface_cell": {"a": 2.96, "b": 19.4, "gamma": 90.0}}}, "values": {"mean_surface_energy_J_per_m2": 2.89, "work_function_eV": [4.01, 3.97], "mean_tensile_surface_stress_averaged_over_directions_N_per_m": 2.9, "outer_atoms_move_out_from_slab_middle_A": [{"V": -0.15}, {"V": -0.06}]}, "ground_state": {"method": "r²SCAN", "program": "dft", "energy_above_hull_meV_per_atom": 0, "magnetic_order": "none"}, "run_times": {"this_property": ["The learned potential PET-OMat, first guess at the structure, which DFT may not use (18 atoms): 8 s on 4 vCPUs (Intel Xeon).", "The learned potential PET-OMat, screening and relaxations of candidate slabs, 3 runs (at most 112 atoms): from 58 s (1 face) to 3.1 min (9 faces) on 16 vCPUs, summing to 6.2 min.", "r²SCAN relaxation in a fixed cell, 4 runs (cell with vacuum): from 39 s (36 atoms, 39 k-points, 5 steps) to 3.8 min (54 atoms, 26 k-points, 8 steps) on 16 vCPUs (AMD EPYC), summing to 9.0 min.", "r²SCAN single point, 8 runs: from 31 s (18 atoms, 1,064 k-points) to 2.2 min (54 atoms, 57 k-points, cell with vacuum) on 16 vCPUs (AMD EPYC), summing to 9.5 min.", "Together these used 6.6 vCPU-hours.", "These runs were for 4 cuts of its faces together."]}}